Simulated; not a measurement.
{"formula": "C13H10ClNO", "space_group": "P-1", "property": "band gap", "method": {"name": "HSE06, without phonons or spin–orbit coupling, but for the values that name the coupling", "program": "dft", "known_error": "In our tests on crystals of molecules or rare-gas atoms, HSE06's gap was 2 to 4.6 eV narrower than our G₀W₀'s and 3.8 narrower than one measured band gap, though 0.3 above one edge of absorption."}, "notes": ["HSE06's band edges were sought on its k-mesh, at points where the ground state's bands lie at or near their edges, and where its own levels pointed to a narrower gap. So a place that symmetry doesn't fix is usually taken from those bands, and is only rough.", "Coordinates of k are in the reciprocal axes of the conventional cell."], "values": {"band_gap_eV": 4.02, "gap_type": "indirect", "valence_top_at": "near k = (0.13, 0.43, −0.72)", "conduction_bottom_at": "zone-boundary point k = (0.5, −0.5, 0)", "least_direct_gap_eV": 4.06, "least_direct_gap_at": "zone-boundary point k = (0.5, −0.5, 0)", "band_gap_with_spin_orbit_eV": 4.02}, "structure": {"cell": {"a": 5.39, "b": 7.402, "c": 13.276, "alpha": 104.2, "beta": 97.86, "gamma": 90.79}, "sites": [["C", "2i", 0.0357, 0.4154, 0.1584], ["C", "2i", 0.0708, 0.4897, 0.668], ["C", "2i", 0.1289, 0.593, 0.771], ["C", "2i", 0.1512, 0.6214, 0.3649], ["C", "2i", 0.2019, 0.9946, 0.6708], ["C", "2i", 0.2052, 0.0898, 0.7752], ["C", "2i", 0.2568, 0.5251, 0.1895], ["C", "2i", 0.3153, 0.6284, 0.293], ["C", "2i", 0.3907, 0.0271, 0.1799], ["C", "2i", 0.3912, 0.1195, 0.2844], ["C", "2i", 0.4047, 0.8896, 0.6405], ["C", "2i", 0.4077, 0.0782, 0.8501], ["C", "2i", 0.4181, 0.7863, 0.5301], ["H", "2i", 0.0364, 0.7442, 0.5055], ["H", "2i", 0.0431, 0.0061, 0.6133], ["H", "2i", 0.0495, 0.174, 0.7978], ["H", "2i", 0.2011, 0.4911, 0.6129], ["H", "2i", 0.2333, 0.038, 0.1219], ["H", "2i", 0.3, 0.6799, 0.7959], ["H", "2i", 0.2355, 0.2019, 0.3087], ["H", "2i", 0.3824, 0.5322, 0.1333], ["H", "2i", 0.4085, 0.1513, 0.9316], ["H", "2i", 0.4859, 0.7154, 0.3169], ["O", "2i", 0.3793, 0.2461, 0.5021], ["N", "2i", 0.1922, 0.7276, 0.4696], ["Cl", "2i", 0.0396, 0.7157, 0.9707]], "relaxed_in": "r²SCAN+rVV10", "starting_structure": "a measured one from the Crystallography Open Database"}, "ground_state": {"method": "r²SCAN+rVV10", "program": "dft", "energy_above_hull_meV_per_atom": 225, "band_gap_eV": 3.26, "magnetic_order": "none"}, "notes_on_the_results": {"notes": ["Spin–orbit coupling doesn't change the gap in r²SCAN on this structure, and so is taken not to change HSE06's.", "The remaining notes are on the crystal's structure and ground state.", "Its volume ends 7% smaller than in the measured structure from which it began. The calculation leaves out thermal and zero-point expansion."]}, "run_times": {"this_property": ["HSE06 single point with band energies (52 atoms, 12 k-points, bands at 6 k-points): 61 s on 16 vCPUs (Intel Xeon).", "r²SCAN single point, 2 runs (52 atoms): 4 s (24 k-points) and 37 s (96 k-points) on 16 vCPUs.", "r²SCAN single point with band energies, 3 runs (52 atoms, 24 k-points): from 17 s (bands at 38 k-points) to 43 s (bands at 110 k-points) on 16 vCPUs (Intel Xeon), summing to 80 s.", "r²SCAN+SOC single point with band energies (52 atoms, 24 k-points, with a search for the band edges over many further k-points): 2.7 min on 16 vCPUs (Intel Xeon).", "Together these used 91 vCPU-minutes.", "Of these, the runs added for a study of the band edges with spin–orbit coupling (methods run: r²SCAN, r²SCAN+SOC) used 75 vCPU-minutes.", "A calculation may also rest on runs that weren't added for it."]}}